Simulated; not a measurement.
{"property": "formation energy and charge levels of a defect in a 2D semiconductor or insulator", "host": "monolayer MoS₂ (2H)", "formula": "MoS2", "defect": "an adatom of Hf", "symbol": "Hf_ad", "series": ["Adatoms on monolayer MoS₂, with what is put in changing", "Monolayers with Hf as an adatom, with the host changing", "Hf_ad in monolayer MoS₂, with the biaxial strain changing"], "method": "Plane-wave PAW DFT in our DFT code, on a free-standing monolayer that repeats only in its plane, with no symmetry and no vibrations. r²SCAN+rVV10 made 123 rough relaxations in a cell of 48 sites at one k-point, from different sites, remade bonds, random moves and net spins, and from the lowest neutral shapes among 120 relaxations in the learned potential PET-MAD and in another. r²SCAN+rVV10 relaxed the lowest few at each charge in the main cell of 108 sites at Γ, and HSE06, which has no dispersion here, relaxed the lowest few of those, and each charge's shape at the next. r²SCAN+rVV10 also tried HSE06's lowest. rev-vdW-DF2 relaxed only r²SCAN+rVV10's lowest, or failing that HSE06's. Each of these three functionals has its own lattice, which is held. Forces were brought under 0.025 eV/Å. The charges from −2 to +2 were tried. The screened hybrid is a single point on HSE06's structure. It is r²SCAN with a share of exact exchange that follows the sheet's calculated screening, from 6% at short range to 100% at long range. Spin–orbit coupling is only in the values that name it, which are single points with any moment along the normal. Each listed charge's lowest state in the main cell was tested by our DFT code's search for lower electronic states. A charged cell is corrected to a lone defect by our own form of the dielectric-slab correction (after Komsa and others, Phys. Rev. X 4, 031044), with r²SCAN+rVV10's static polarisabilities and the far atoms' potentials.", "lab_check_and_known_error": "This kind missed its lab check for levels, sites and ionisation energies, and passed it for the type of doping. The levels were measured by tunnelling in Mo and W dichalcogenides on substrates, while these sheets are free, and are themselves uncertain by 0.1 to 0.35 eV. With spin–orbit shifts added, HSE06's one-electron levels missed 21 measured depths by 0.30 eV on average (14% of the gap, against a mark of 10%), mostly by being shallower, and ordered 87% of clearly different pairs rightly. Its charge transition levels missed 12 by 0.29 eV (15%), the screened hybrid's by 0.27 (14%), and both ordered only 55% rightly. HSE06 had the measured type of doping in 24 of 26 cases, and the site, shape or spin in 10 of 14, some of them measured on thicker crystals, and two hosts' ionisation energies missed by 3% on average. Before doubtful measurements were set aside those were 25 of 29, 10 of 15 and, for three hosts, 6%. No formation energy was checked against a measurement. In r²SCAN+rVV10, and mostly in Mo and W dichalcogenides, a cell about twice as large moved formation energies and levels by 0.02 eV on average (under 1% of the mean energy or gap), though a shallow carrier's can move by 0.2. In that functional VASP repeated 49 formation energies to 0.02 eV on average (0.7% of their mean size), and 99 levels to under 0.01 eV (0.3% of the gap). In 59 cases from across this kind, a search with three times the starts found an HSE06 state that was over 0.1 eV lower (4% of a typical gap) at 10 of 195 charges, by up to 0.85 eV, though at none in a Mo or W dichalcogenide.", "definitions": "A defect counts as named while its guests stay near their sites and no other atom leaves its own by most of a bond. Other defects of the same atoms, such as swaps, weren't searched in full. Charge transition levels are thermodynamic, between the lowest shapes and spins found at each charge, and include the weakly screened energy of charging a sheet in vacuum. Of the band gaps, only the screened hybrid's and G₀W₀'s have that energy too, so a level just beyond another method's edge (a negative depth) can be inside a free sheet's gap. The screened hybrid's depths can be a few tenths of an eV too large, as its gap is mostly wider than G₀W₀'s and lacks spin–orbit coupling. A substrate or a dielectric would narrow the gap, and make donors and acceptors shallower. A carrier spreads over the cell if its mean weight on the outer half of the atoms is over 60% of that on all. A charge that is only such a carrier isn't counted, and a method that doesn't hold a charge has no value for its levels. A defect that is positive at mid-gap acts as a donor, and one that is negative as an acceptor, while a neutral one may still be a deep trap. There two charges are given where a level lies within 0.1 eV, and a neutral defect's spread carrier counts as given up. The screening length is 2π times the in-plane polarisability. One-electron levels are Kohn–Sham eigenvalues above that method's valence band, aligned by the far atoms with no charge correction. They're among the ten bands on either side of the last filled one, less those that spread over the cell. Without spin or spin–orbit coupling each holds two electrons. HSE06's solid reservoirs have r²SCAN+rVV10's cells, which are scaled to its own minimum unless they hold layers, chains or molecules. In a limit that is rich in one of the host's elements, the monolayer sets the other's, and no further compound is considered. A method in which the monolayer is unstable against its elements has no such limits. Heights count from the bent sheet, and nearest atoms are in Å from the defect's middle, with z along the normal. Moments are Hirshfeld's. A small v is a vacancy.", "notes": ["In HSE06 and r²SCAN+rVV10 neutral Hf_ad is metastable, since the same atoms are lower as another defect, which is described at the end. No barrier between them was calculated, and no other neutral value is of that form.", "Hf_ad(+2) is counted, in r²SCAN+rVV10 and the runs that start from it, with another shape. There: One Hf lies 1.19 Å beyond the sheet's outer plane of atoms, in a hollow, with 3 S at 2.31 Å and 3 Mo at 3.26 Å.", "Hf_ad(+1) has another spin within 0.05 eV in HSE06, so its spin is undecided.", "In HSE06 the level to the charge -2 lies well inside the conduction band, and isn't listed.", "The charge +3 wasn't tried, and may be stable too.", "In the screened hybrid the charge -1 is stable over less than 0.15 eV, which is within the method's error."], "host_values": {"lattice_constants_Å": {"HSE06": [3.15], "r²SCAN+rVV10": [3.172], "rev-vdW-DF2": [3.17]}, "bonds_in_HSE06_Å": {"Mo–S": [2.39]}, "band_gap_eV": {"HSE06": 2.22, "screened hybrid": 2.75, "r²SCAN+rVV10": 1.77, "rev-vdW-DF2": 1.73, "r²SCAN+rVV10 with spin–orbit coupling": 1.73, "G₀W₀ from r²SCAN, on HSE06's structure": 2.49}, "valence_band_from_the_vacuum_eV": {"HSE06": -6.38, "screened hybrid": -6.66, "r²SCAN+rVV10": -6.16, "rev-vdW-DF2": -6.16, "r²SCAN+rVV10 with spin–orbit coupling": -6.12}, "static_screening_length_in_r²SCAN+rVV10_Å": 42.2, "formation_energy_eV_per_formula_unit": {"HSE06": -2.92, "r²SCAN+rVV10": -2.78, "rev-vdW-DF2": -2.68}}, "formation_energy_when_neutral_eV": {"caution": "Some of these results are doubtful; see the notes after them.", "from hcp Hf": {"HSE06": 3.73, "r²SCAN+rVV10": 3.63, "rev-vdW-DF2": 3.57}, "notes_on_the_results": {"caution": ["At the charge 0 the same atoms were 1.7 eV lower as another defect, in HSE06, which isn't counted."]}}, "energy_released_as_the_free_neutral_atom_joins_the_sheet_eV": {"HSE06": 2.38, "r²SCAN+rVV10": 3.06, "rev-vdW-DF2": 2.91}, "charge_with_the_Fermi_level_at_mid_gap": {"HSE06": "+1 or 0", "screened hybrid": "+1", "r²SCAN+rVV10": "+1 or 0", "rev-vdW-DF2": "0"}, "charges_stable_within_the_gap": {"HSE06": [2, 1, 0], "screened hybrid": [2, 1, 0, -1]}, "charge_transition_levels": [{"transition": "(+2/+1)", "caution": "Some of these results are doubtful; see the notes after them.", "from_the_vacuum_eV": {"HSE06": -6.2, "screened hybrid": -6.28, "r²SCAN+rVV10": -6.24, "rev-vdW-DF2": -6.29, "r²SCAN+rVV10 with spin–orbit coupling": -6.23}, "above_the_valence_band_eV": {"HSE06": 0.17, "screened hybrid": 0.38, "r²SCAN+rVV10": -0.08, "rev-vdW-DF2": -0.13, "r²SCAN+rVV10 with spin–orbit coupling": -0.1}, "below_the_conduction_band_eV": {"HSE06": 2.05, "screened hybrid": 2.37, "r²SCAN+rVV10": 1.85, "rev-vdW-DF2": 1.86, "r²SCAN+rVV10 with spin–orbit coupling": 1.83}, "notes_on_the_results": {"caution": ["At the charge +2, r²SCAN+rVV10 has another shape or spin than HSE06, and rev-vdW-DF2 starts from that. At the charge +1 the same atoms were 1.1 eV lower as another defect, in HSE06, which isn't counted."]}}, {"transition": "(+1/0)", "caution": "Some of these results are doubtful; see the notes after them.", "from_the_vacuum_eV": {"HSE06": -5.24, "screened hybrid": -5.11, "r²SCAN+rVV10": -5.28, "rev-vdW-DF2": -5.44, "r²SCAN+rVV10 with spin–orbit coupling": -5.29}, "above_the_valence_band_eV": {"HSE06": 1.14, "screened hybrid": 1.54, "r²SCAN+rVV10": 0.88, "rev-vdW-DF2": 0.72, "r²SCAN+rVV10 with spin–orbit coupling": 0.83}, "below_the_conduction_band_eV": {"HSE06": 1.09, "screened hybrid": 1.21, "r²SCAN+rVV10": 0.89, "rev-vdW-DF2": 1.0, "r²SCAN+rVV10 with spin–orbit coupling": 0.9}, "notes_on_the_results": {"caution": ["At the charge +1 the same atoms were 1.1 eV lower as another defect, in HSE06, which isn't counted. At the charge 0 the same atoms were 1.7 eV lower as another defect, in HSE06, which isn't counted."]}}, {"transition": "(0/-1)", "caution": "Some of these results are doubtful; see the notes after them.", "from_the_vacuum_eV": {"HSE06": -4.02, "screened hybrid": -4.03, "r²SCAN+rVV10": -4.11, "rev-vdW-DF2": -4.15, "r²SCAN+rVV10 with spin–orbit coupling": -4.11}, "above_the_valence_band_eV": {"HSE06": 2.36, "screened hybrid": 2.63, "r²SCAN+rVV10": 2.05, "rev-vdW-DF2": 2.01, "r²SCAN+rVV10 with spin–orbit coupling": 2.01}, "below_the_conduction_band_eV": {"HSE06": -0.14, "screened hybrid": 0.12, "r²SCAN+rVV10": -0.28, "rev-vdW-DF2": -0.28, "r²SCAN+rVV10 with spin–orbit coupling": -0.28}, "notes_on_the_results": {"caution": ["At the charge 0 the same atoms were 1.7 eV lower as another defect, in HSE06, which isn't counted. At the charge -1 the same atoms were 2.5 eV lower as another defect, in HSE06, which isn't counted."]}}], "agreement_of_the_methods": "HSE06, r²SCAN+rVV10 and rev-vdW-DF2 agree on the sign of the formation energy from the elements, and span 0.16 eV, or 4% of the largest. HSE06, screened hybrid, r²SCAN+rVV10 and rev-vdW-DF2 disagree on its charge at mid-gap, though a level lies close to there. From the vacuum, the 4 functionals' (+2/+1) levels span 0.09 eV, or 4% of HSE06's gap. From the vacuum, the 4 functionals' (+1/0) levels span 0.33 eV, or 15% of HSE06's gap. From the vacuum, the 4 functionals' (0/-1) levels span 0.13 eV, or 6% of HSE06's gap.", "states": [{"charge": 2, "method": "HSE06", "net_spin_μB": 2, "structure": "One Hf lies 1.59 Å beyond the sheet's outer plane of atoms, in line with a site of Mo along the normal, with 3 S at 2.44 Å and 1 Mo at 3.15 Å.", "largest_moments_μB": ["Hf 1.38", "Mo 0.06", "S 0.06", "S 0.06", "S 0.06", "Mo 0.06", "Mo 0.06"], "Bader_charges_e": ["Hf +1.59"], "one_electron_levels_in_the_gap_eV": {"HSE06": ["0.43 (×2): up, filled, 57% on Hf, 23% on S, 20% on Mo", "1.54: up, empty, 38% on Hf, 32% on S, 31% on Mo", "1.89 (×2): up, empty, 41% on Mo, 35% on S, 24% on Hf", "1.90: down, empty, 48% on Mo, 33% on S, 19% on Hf", "2.08 (×2): down, empty, 48% on Mo, 37% on S, 15% on Hf", "2.11 (×2): down, empty, 43% on Mo, 35% on S, 22% on Hf"], "r²SCAN+rVV10 with spin–orbit coupling": ["0.47 (×2): filled", "1.06 (×2): empty", "1.26: empty", "1.45: empty", "1.50: empty", "1.54 (×2): empty", "1.57 (×2): empty", "1.70 (×3): empty"]}, "charge_correction_eV": 3.68, "nearest_atoms": ["Hf 0.00 0.00 3.18", "S 0.00 1.85 1.59", "S 1.60 -0.93 1.59", "S -1.60 -0.93 1.59", "Mo 0.00 0.00 0.03"], "next_states_found": [{"higher_by_eV": {"HSE06": 0.06}, "net_spin_μB": 2, "structure": "One Hf lies 1.19 Å beyond the sheet's outer plane of atoms, in a hollow, with 3 S at 2.30 Å and 3 Mo at 3.25 Å."}, {"higher_by_eV": {"HSE06": 0.16}, "net_spin_μB": 0, "structure": "One Hf lies 1.19 Å beyond the sheet's outer plane of atoms, in a hollow, with 3 S at 2.28 and 2.31 (×2) Å and 3 Mo at 3.24 (×2) and 3.28 Å. Its moments are opposed (a broken-symmetry state), so this isn't a true gap between multiplets."}]}, {"charge": 1, "method": "HSE06", "net_spin_μB": 3, "structure": "One Hf lies 1.70 Å beyond the sheet's outer plane of atoms, in line with a site of Mo along the normal, with 3 S at 2.50 Å and 1 Mo at 3.23 Å.", "largest_moments_μB": ["Hf 1.84", "Mo 0.10", "Mo 0.10", "Mo 0.10", "Mo 0.10", "Mo 0.10", "Mo 0.10"], "Bader_charges_e": ["Hf +1.25"], "one_electron_levels_in_the_gap_eV": {"HSE06": ["0.88 (×2): up, filled, 58% on Hf, 23% on S, 20% on Mo", "1.22: up, filled, 49% on Hf, 27% on S, 24% on Mo", "2.16 (×2): up, empty, 43% on Mo, 36% on S, 21% on Hf", "2.13: down, empty, 70% on Mo, 25% on S, 6% on Hf"], "r²SCAN+rVV10 with spin–orbit coupling": ["0.69: filled", "0.77: filled", "0.98: filled", "1.56 (×2): empty", "1.64: empty"]}, "charge_correction_eV": 0.95, "nearest_atoms": ["Hf 0.00 0.00 3.28", "S 0.00 1.85 1.60", "S 1.60 -0.92 1.60", "S -1.60 -0.92 1.60", "Mo 0.00 0.00 0.04"], "next_states_found": [{"higher_by_eV": {"HSE06": 0.02}, "net_spin_μB": 1, "structure": "One Hf lies 1.12 Å beyond the sheet's outer plane of atoms, in a hollow, with 3 S at 2.29 and 2.43 (×2) Å and 3 Mo at 2.74 and 3.84 (×2) Å. Of the host's atoms, these have drawn apart: Mo–S from 2.39 to 3.46 Å. The sheet bends by 0.2 Å across the cell."}]}, {"charge": 0, "method": "HSE06", "net_spin_μB": 0, "structure": "One Hf lies 0.50 Å beyond the sheet's outer plane of atoms, in a hollow, with 4 S at 2.36 (×2), 2.48 and 3.01 Å and 5 Mo at 2.50, 3.26 (×2) and 3.81 (×2) Å. Of the host's atoms, these have drawn apart: Mo–S from 2.39 to 3.61 Å (×2). The sheet bends by 0.1 Å across the cell.", "Bader_charges_e": ["Hf +1.72"], "one_electron_levels_in_the_gap_eV": {"HSE06": ["0.44: filled, 57% on Mo, 31% on S, 12% on Hf", "0.61: filled, 61% on Mo, 32% on S, 7% on Hf"], "r²SCAN+rVV10 with spin–orbit coupling": ["0.00 (×2): filled", "0.42 (×2): filled", "0.53 (×2): filled", "1.70 (×2): empty"]}, "nearest_atoms": ["Hf 0.00 0.00 2.12", "S 2.28 -0.60 2.20", "S -2.28 -0.60 2.20", "S 0.00 2.39 1.45", "Mo 0.00 0.67 -0.29", "S 0.00 -3.00 1.80", "Mo -1.67 -2.11 0.27", "Mo 1.67 -2.11 0.27"], "next_states_found": [{"higher_by_eV": {"HSE06": 0.14}, "net_spin_μB": 2, "structure": "One Hf lies 1.06 Å beyond the sheet's outer plane of atoms, in a hollow, with 3 S at 2.29 and 2.41 (×2) Å and 3 Mo at 2.70 and 3.84 (×2) Å. Of the host's atoms, these have drawn apart: Mo–S from 2.39 to 3.52 Å. The sheet bends by 0.2 Å across the cell."}, {"higher_by_eV": {"HSE06": 0.23}, "net_spin_μB": 0, "structure": "One Hf lies 1.06 Å beyond the sheet's outer plane of atoms, in a hollow, with 3 S at 2.29, 2.39 and 2.41 Å and 3 Mo at 2.69, 3.82 and 3.85 Å. Of the host's atoms, these have drawn apart: Mo–S from 2.39 to 3.51 Å. The sheet bends by 0.2 Å across the cell. Its moments are opposed (a broken-symmetry state), so this isn't a true gap between multiplets."}]}, {"charge": -1, "method": "HSE06", "net_spin_μB": 1, "structure": "One S lies 0.58 Å outwards and 0.81 Å sideways from a site of S, with 1 Hf at 2.37 Å and 2 Mo at 2.51 Å. From it, that site's other neighbours are 1 Mo at 3.65 Å. One Hf lies 0.39 Å beyond the sheet's outer plane of atoms, in a hollow, with 4 S at 2.35, 2.37, 2.55 and 2.76 Å and 5 Mo at 2.50, 3.11, 3.16 and 3.80 (×2) Å. Of the host's atoms, these have drawn apart: Mo–S from 2.39 to 3.66 Å. The sheet bends by 0.2 Å across the cell.", "largest_moments_μB": ["Mo 0.45", "Mo 0.24", "Hf 0.08", "Mo 0.06"], "Bader_charges_e": ["S -0.90", "Hf +1.67"], "one_electron_levels_in_the_gap_eV": {"HSE06": ["0.11: up, filled, 56% on Mo, 39% on S, 5% on Hf", "0.51: up, filled, 60% on Mo, 33% on S, 7% on Hf", "0.63: up, filled, 56% on Mo, 32% on S, 12% on Hf", "1.62: up, filled, 61% on Mo, 29% on S, 10% on Hf", "0.25: down, filled, 53% on Mo, 40% on S, 7% on Hf", "0.64: down, filled, 57% on Mo, 32% on S, 11% on Hf", "0.73: down, filled, 62% on Mo, 31% on S, 8% on Hf"], "r²SCAN+rVV10 with spin–orbit coupling": ["0.10: filled", "0.17: filled", "0.52: filled", "0.59 (×2): filled", "0.65: filled", "1.56: filled"]}, "charge_correction_eV": 0.7, "nearest_atoms": ["S 1.16 -0.19 2.20", "Hf -1.16 0.19 2.00", "Mo 0.56 -1.74 0.29", "Mo 2.07 0.92 0.14", "S -3.48 -0.18 2.18", "Mo -1.13 1.06 -0.35", "S -1.17 2.68 1.44", "S 3.76 0.05 1.57", "S -1.19 -2.56 1.81", "S 2.16 -2.77 1.69", "S 0.55 -0.05 -1.43", "Mo -2.94 -1.77 0.27", "S 2.00 2.82 1.57", "Mo 3.63 -1.80 0.06"], "next_states_found": [{"higher_by_eV": {"HSE06": 0.04}, "net_spin_μB": 1, "structure": "One Hf lies 0.98 Å beyond the sheet's outer plane of atoms, in line with a site of Mo along the normal, with 3 S at 2.29 and 2.39 (×2) Å and 3 Mo at 2.68 and 3.84 (×2) Å. Of the host's atoms, these have drawn apart: Mo–S from 2.39 to 3.63 Å. The sheet bends by 0.2 Å across the cell."}, {"higher_by_eV": {"HSE06": 0.14}, "net_spin_μB": 1, "structure": "One Hf lies 1.06 Å beyond the sheet's outer plane of atoms, in a hollow, with 3 S at 2.30 and 2.38 (×2) Å and 3 Mo at 2.68 and 3.85 (×2) Å. Of the host's atoms, these have drawn apart: Mo–S from 2.39 to 3.51 Å. The sheet bends by 0.2 Å across the cell."}]}], "lowest_neutral_shapes_of_the_search": [{"method": "r²SCAN+rVV10, roughly, in the small cell", "above_the_lowest_eV": 0.0, "net_spin_μB": 0, "structure": "One Hf lies 0.48 Å beyond the sheet's outer plane of atoms, in a hollow, with 4 S at 2.35 (×2), 2.46 and 3.07 Å and 5 Mo at 2.51, 3.28 (×2) and 3.78 (×2) Å. Of the host's atoms, these have drawn apart: Mo–S from 2.40 to 3.64 Å and Mo–S from 2.40 to 3.65 Å."}, {"method": "r²SCAN+rVV10, roughly, in the small cell", "above_the_lowest_eV": 0.1, "net_spin_μB": 2, "structure": "One Hf lies 1.06 Å beyond the sheet's outer plane of atoms, in a hollow, with 3 S at 2.28 and 2.40 (×2) Å and 3 Mo at 2.72 and 3.85 (×2) Å. Of the host's atoms, these have drawn apart: Mo–S from 2.40 to 3.52 Å."}, {"method": "r²SCAN+rVV10, roughly, in the small cell", "above_the_lowest_eV": 0.12, "net_spin_μB": 2, "structure": "One Hf lies 1.29 Å beyond the sheet's outer plane of atoms, in a hollow, with 3 S at 2.32 Å and 3 Mo at 3.32 and 3.37 (×2) Å."}, {"method": "r²SCAN+rVV10, roughly, in the small cell", "above_the_lowest_eV": 0.19, "net_spin_μB": 4, "structure": "One Hf lies 1.61 Å beyond the sheet's outer plane of atoms, in line with a site of Mo along the normal, with 3 S at 2.42 (×2) and 2.48 Å and 1 Mo at 3.18 Å."}], "the_same_neutral_atoms_as_another_defect": {"lower_by_eV": {"HSE06": 1.72, "r²SCAN+rVV10": 1.6}, "method": "HSE06", "net_spin_μB": 0, "structure": "One S lies 2.58 Å outwards and 0.52 Å sideways from a site of S, with 1 Hf at 2.22 Å. From it, that site's other neighbours are 3 Mo at 4.31 and 4.72 (×2) Å. One Hf lies 0.74 Å outwards and 0.72 Å sideways from a site of S, with 5 S at 2.22, 2.60 (×2) and 3.28 (×2) Å and 4 Mo at 2.88 (×2), 3.36 and 3.68 Å."}, "run_times": ["r²SCAN+rVV10 single point in our DFT code (48 atoms): 16 s on 4 vCPUs (AMD EPYC).", "r²SCAN+rVV10 rough relaxations of the search, up to eight in turn, in our DFT code, 22 runs (49 atoms): 109 to 9,493 s each on 4 vCPUs (AMD EPYC, Intel Xeon).", "relaxations with a learned potential, and not DFT (49 atoms): 13 s on one shared H100.", "relaxations with the learned potential PET-MAD, and not DFT (49 atoms): 75 s on 16 vCPUs (Intel Xeon).", "r²SCAN+rVV10 single point in our DFT code, 7 runs (108 to 109 atoms): 25 to 86 s each on 16 vCPUs (AMD EPYC, Intel Xeon).", "r²SCAN+rVV10 relaxation in our DFT code, 23 runs (109 atoms): 67 to 753 s each on 16 vCPUs (AMD EPYC, Intel Xeon).", "HSE06 single point in our DFT code (108 atoms): 13 s on one H200.", "HSE06 relaxation in our DFT code, 22 runs (109 atoms): 13 to 73 s each on one H200.", "HSE06 relaxation in our DFT code, 4 runs (109 atoms): 283 to 6,352 s each on 16 vCPUs (AMD EPYC, Intel Xeon).", "r²SCAN+rVV10 search for a lower electronic state in our DFT code, 11 runs (109 atoms): 168 to 733 s each on 16 vCPUs (AMD EPYC, Intel Xeon).", "HSE06 search for a lower electronic state in our DFT code, 4 runs (109 atoms): 27 to 56 s each on one H200.", "HSE06 relaxation in our DFT code (109 atoms): 22 s on one H100.", "HSE06 search for a lower electronic state in our DFT code, 5 runs (109 atoms): 29 to 87 s each on one H100.", "screened hybrid single point in our DFT code (108 atoms): 22 s on one H200.", "screened hybrid single point with a search for a lower electronic state in our DFT code, 4 runs (109 atoms): 36 to 76 s each on one H200.", "rev-vdW-DF2 single point in our DFT code (108 atoms): 21 s on 16 vCPUs (AMD EPYC).", "rev-vdW-DF2 relaxation with a search for a lower electronic state in our DFT code, 5 runs (109 atoms): 74 to 207 s each on 16 vCPUs (AMD EPYC, Intel Xeon).", "r²SCAN+rVV10 spin–orbit single point in our DFT code (108 atoms): 10 s on one H200.", "r²SCAN+rVV10 spin–orbit single point with a search for a lower electronic state in our DFT code, 4 runs (109 atoms): 16 to 34 s each on one H200.", "screened hybrid single point with a search for a lower electronic state in our DFT code (109 atoms): 45 s on one H100.", "r²SCAN+rVV10 spin–orbit single point with a search for a lower electronic state in our DFT code (109 atoms): 17 s on one H100."]}